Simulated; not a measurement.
{"formula": "V2Cr4Ga3C3", "space_group": "C2/c", "property": "altermagnetism and spin splitting", "method": {"name": "r²SCAN", "program": "dft", "known_error": "Its classing of a given order agreed with a second analysis for all 137 antiferromagnets in our tests, so it is as sure as the calculated order and structure."}, "notes": ["The remaining notes are on the crystal's structure and ground state.", "r²SCAN puts the magnetic metals Cr, Fe and Co too low in energy beside many of their compounds, so one that has been made can seem unstable, most of all where that element is among its competing phases.", "A non-collinear magnetic order, of which none was calculated, may be lower.", "r²SCAN can give a metal moments that are too large, or that the real one lacks, and can choose the wrong order."], "caution": "The crystal's structure or ground state is in some doubt; see the notes after the results.", "values": {"is_altermagnet": false, "largest_spin_moment_within_a_sphere_μB": 1.47, "best_other_order_less_best_altermagnet_meV_per_magnetic_atom": -10}, "structure": {"cell": {"a": 8.696, "b": 5.035, "c": 12.928, "beta": 103.06}, "sites": [["V", "8f", 0.055, 0.0859, 0.9117], ["Cr", "8f", 0.1108, 0.4152, 0.0851], ["Cr", "8f", 0.2202, 0.4131, 0.415], ["Ga", "4e", 0, 0.5696, 0.25], ["Ga", "8f", 0.1748, 0.0917, 0.2498], ["C", "4c", 0.25, 0.25, 0], ["C", "8f", 0.0825, 0.2473, 0.5]], "relaxed_in": "r²SCAN", "starting_structure": "a calculated one from the Open Quantum Materials Database"}, "ground_state": {"method": "r²SCAN", "program": "dft", "energy_above_hull_meV_per_atom": 23, "magnetic_order": "antiferromagnetic"}, "notes_on_the_results": {"notes": ["In the calculated order, spins are parallel out to 2.70 Å, and opposed in all of the Cr1–Cr1 pairs at 2.72 Å and in all of the Cr1–Cr2 pairs at 2.73 Å. An element's sites are numbered as they come in the structure. The real crystal's pattern can be another.", "It isn't an altermagnet, since a translation takes one spin's atoms to the other's, which makes the two spins' bands the same at every k-point. Of the orders that were searched, the best altermagnet lies 10 meV per Cr higher.", "The remaining notes are on the crystal's structure and ground state.", "Against the structure on which the magnetic orders were first compared, the lowest one's relaxation strains the crystal by up to 1.3% and shifts atoms by up to 0.04 Å."]}}